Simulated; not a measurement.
{"formula": "Rb6HgO4", "space_group": "P6_3mc", "property": "electric field gradients and quadrupole couplings", "method": {"name": "r²SCAN", "program": "dft", "known_error": "These runs use's own PAW data, which differ from the ground state's."}, "notes": ["The gradients are for atoms at rest. Vzz is the tensor's principal value of largest size. A coupling is the size of eQVzz/h, for the isotope's tabulated quadrupole moment Q (Stone, IAEA, INDC(NDS)-0833, 2021). A site's number counts its element's sites in the structure's order.", "Spin–orbit coupling is left out, which can move the gradients at and beside Hg. In our tests it moved some heavy elements' by next to nothing, and Bi's in Bi₂Se₃ by over half.", "We haven't compared a gradient at Hg with measurement, so the known error doesn't cover it.", "The remaining notes are on the crystal's structure and ground state.", "The gap in r²SCAN is typically 20 to 30% too narrow, by our tests."], "structure": {"cell": {"a": 9.154, "c": 6.929}, "sites": [["Rb", "6c", 0.1444, 0.8556, 0], ["Rb", "6c", 0.4619, 0.5381, 0.3372], ["Hg", "2b", "1/3", "2/3", 0.7271], ["O", "2b", "1/3", "2/3", 0.0549], ["O", "6c", 0.193, 0.807, 0.6138]], "relaxed_in": "r²SCAN", "starting_structure": "a guess, made by putting other elements into a known structure and scaling its cell"}, "values": {"sites": {"Rb1": {"Vzz_1e21_V_per_m2": 7.45, "asymmetry": 0.41, "isotope": "87Rb", "quadrupole_coupling_size_MHz": 24.0, "highest_NQR_line_MHz": 12.4}, "Rb2": {"Vzz_1e21_V_per_m2": -4.7, "asymmetry": 0.22, "isotope": "87Rb", "quadrupole_coupling_size_MHz": 15.2, "highest_NQR_line_MHz": 7.65}, "Hg": {"Vzz_1e21_V_per_m2": -5.85, "asymmetry": 0.0, "Vzz_axis": "along c (towards a neighbouring O)", "isotope": "201Hg", "quadrupole_coupling_size_MHz": 54.8, "highest_NQR_line_MHz": 27.4}, "O1": {"Vzz_1e21_V_per_m2": 7.98, "asymmetry": 0.0, "isotope": "17O", "quadrupole_coupling_size_MHz": 4.94, "highest_NQR_line_MHz": 1.48}, "O2": {"Vzz_1e21_V_per_m2": 8.96, "asymmetry": 0.01, "isotope": "17O", "quadrupole_coupling_size_MHz": 5.55, "highest_NQR_line_MHz": 1.66}}}, "ground_state": {"method": "r²SCAN", "program": "dft", "energy_above_hull_meV_per_atom": 49, "magnetic_order": "none"}, "run_times": {"this_property": ["r²SCAN single point with electric field gradients (22 atoms, 96 k-points): 35 s on 4 vCPUs (Intel Xeon)."]}}